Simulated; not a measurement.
{"formula": "FeRuIr2", "space_group": "I4/mmm", "property": "relaxed structure and formation energy", "method": {"name": "r²SCAN", "program": "dft", "known_error": "On magnetic metals in our tests, it missed measured formation enthalpies by 0.08 eV per atom and volumes by 2% on average. Its competing phases and elements may have used any of our builds. Put on one zero, their energies agreed within 0.13 meV per atom in nine of ten, but about one magnetic run in fifty ended in another state."}, "notes": ["A learned potential took the relaxation's first steps, and DFT finished it. No distortion of lower symmetry was looked for, except any that an order of spins or orbitals brings, so the crystal may be unstable against one.", "The values with spin–orbit coupling rest on a further run, with no atom moved and the spins started along c. All the others leave it out.", "The hull is built from a list of measured and predicted phases of these elements, in the same method. Most of those were relaxed by a learned potential and then loosely by DFT, which in a few left the potential's cell as it was.", "In our tests the cohesive energies of 22 transition metals missed by 0.4 eV per atom on average, and a compound carries its elements' errors in proportion.", "The states at the Fermi level are averaged over about 0.1 eV.", "The formation energy is relative to ferromagnetic bcc Fe, hcp Ru and fcc Ir.", "Our list of phases has no other structure of this formula, so none was compared.", "r²SCAN puts the magnetic metals Cr, Fe and Co too low in energy beside many of their compounds, so one that has been made can seem unstable, most of all where that element is among its competing phases. In our tests, the formation energies of CoSb, Co₂P, Zr₂Co, HfCo₂, FeGe, FeSi and Cr₃Si lay about 0.1 to 0.2 eV per atom above measured ones, but those of Pt's alloys with Cr or Fe (CrPt₃, FePt, FePt₃ and Fe₃Pt) lay about as far below.", "r²SCAN can give a metal moments that are too large, or that the real one lacks, and can choose the wrong order."], "caution": "Some of these results are doubtful; see the notes after them.", "values": {"formation_energy_eV_per_atom": -0.055, "energy_above_hull_meV_per_atom": 71, "cohesive_energy_eV_per_atom": 6.36, "band_gap_eV": 0.0, "states_at_fermi_level_per_eV_per_atom": 0.87, "unenhanced_sommerfeld_coefficient_mJ_per_K2_per_mol_of_atoms": 2.06, "density_g_per_cm3": 16.56, "volume_Å3_per_atom": 13.57, "magnetic_order": "antiferromagnetic", "kind_of_order_is_decided_in_this_method": true, "net_moment_μB_per_formula_unit": 0.0, "formation_energy_with_spin_orbit_eV_per_atom": -0.06, "band_gap_with_spin_orbit_eV": 0.0, "states_at_fermi_level_with_spin_orbit_per_eV_per_atom": 0.89, "dimensions_of_bonding": 3, "is_polar": false, "nearest_neighbours_Å": {"Fe–Ru": 2.67, "Ir–Ir": 2.67}, "neighbours": {"Fe": "4 Ru at 2.67 Å and 8 Ir at 2.68 Å [cuboctahedron]", "Ru": "4 Fe at 2.67 Å and 8 Ir at 2.68 Å [cuboctahedron]", "Ir": "4 Ir at 2.67 Å, 4 Fe at 2.68 Å and 4 Ru at 2.68 Å [cuboctahedron]"}, "shortest_distances_of_other_pairs_Å": {"Fe–Fe": 3.78, "Ru–Ru": 3.78}, "lowest_mixture_of_other_formulas": [{"formula": "FeIr", "space_group": "Pm-3m", "share_of_atoms": 0.5, "formation_energy_eV_per_atom": -0.2, "structure_is_by_analogy": true}, {"formula": "RuIr", "space_group": "Pmma", "share_of_atoms": 0.5, "formation_energy_eV_per_atom": -0.052, "structure_is_from": "our own calculations"}], "energy_above_that_mixture_meV_per_atom": 71}, "structure": {"cell": {"a": 3.776, "c": 7.615}, "sites": [["Fe", "2a", 0, 0, 0], ["Ru", "2b", 0, 0, 0.5], ["Ir", "4d", 0, 0.5, 0.25]], "relaxed_in": "r²SCAN", "before_relaxation": {"source": "a calculated one from the Alexandria database", "space_group": "I4/mmm", "cell": {"a": 3.797, "c": 7.639}, "sites": [["Fe", "2a", 0, 0, 0], ["Ru", "2b", 0, 0, 0.5], ["Ir", "4d", 0, 0.5, 0.25]]}}, "notes_on_the_results": {"notes": ["A non-collinear magnetic order, of which none was calculated, is likely to be lower."]}, "run_times": {"relaxation_and_ground_state": ["The learned potential PET-OMat, first guess at the structure, which DFT may not use (4 atoms): 13 s on 4 vCPUs (AMD EPYC).", "r²SCAN single point, 8 runs: from 6 s (4 atoms, 600 k-points, light settings) to 27 s (8 atoms, 300 k-points, spin-polarised, light settings) on 4 vCPUs (Intel Xeon), summing to 1.8 min.", "r²SCAN single point, 7 runs (spin-polarised): from 16 s (16 atoms, 256 k-points, light settings) to 2.2 min (16 atoms, 1,200 k-points) on 16 vCPUs (Intel Xeon), summing to 5.9 min.", "r²SCAN relaxation (4 atoms, 800 k-points, spin-polarised, 6 steps): 26 s on 4 vCPUs (Intel Xeon).", "r²SCAN relaxation, 4 runs (spin-polarised): from 15 s (4 atoms, 3,888 k-points, 4 steps) to 59 s (16 atoms, 200 k-points, 4 steps) on 16 vCPUs (Intel Xeon), summing to 1.9 min.", "r²SCAN single point with band energies (16 atoms, 1,200 k-points, bands at 315 k-points, spin-polarised): 3.0 min on 16 vCPUs (Intel Xeon).", "r²SCAN single point with density of states (16 atoms, 96 k-points, 768-point k-mesh for the density of states, spin-polarised): 54 s on 16 vCPUs (Intel Xeon).", "r²SCAN+SOC single point with density of states (16 atoms, 96 k-points, 768-point k-mesh for the density of states): 3.0 min on 16 vCPUs (Intel Xeon).", "Together these used 4.1 vCPU-hours."]}}